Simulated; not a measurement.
{"formula": "CsH2F", "space_group": "Pmmn", "property": "effective masses", "method": {"name": "r²SCAN+rVV10 without spin–orbit coupling or phonons, as the bare bands' conductivity masses, averaged over each edge's carriers at 300 K", "program": "The DFT code and BoltzTraP2 26.3.1", "known_error": "In our tests against HSE06 with spin–orbit coupling, r²SCAN's mean masses were 8% off for the electrons of 12 semiconductors and 13% off for the holes of nine, which were mostly too light."}, "notes": ["The layers lie in the ab plane.", "A carrier's mass is the harmonic mean over directions.", "The distance to the next band is the least at one k-point, among the states within 0.1 eV of the edge.", "Values are capped at 50 mₑ. A heavier mass is only rough, and the interpolation's noise can make it far too light.", "Coordinates of k are in the reciprocal axes of the conventional cell.", "The remaining notes are on the crystal's structure and ground state.", "The gap in r²SCAN+rVV10 is typically 20 to 30% too narrow, by our tests."], "values": {"electron_mass_mₑ": 0.82, "electron_masses_by_direction_mₑ": {"along a": 0.61, "along b": 0.88, "along c": 1.1}, "electron_mass_within_layers_mₑ": 0.72, "electron_density_of_states_mass_mₑ": 1.4, "effective_density_of_conduction_states_at_300_K_per_cm3": 4e+19, "conduction_bottom_at": "zone-boundary point k = (0.5, 0.5, 0)", "distance_to_the_next_conduction_band_eV": 0.0, "hole_mass_mₑ": 2.0, "hole_masses_by_direction_mₑ": {"along b": 1.2, "along a": 1.4, "along c": "over 50"}, "hole_mass_within_layers_mₑ": 1.3, "hole_density_of_states_mass_mₑ": 8.1, "effective_density_of_valence_states_at_300_K_per_cm3": 5.7e+20, "valence_top_at": "zone-boundary point k = (0.5, 0.5, 0)", "distance_to_the_next_valence_band_eV": 0.0}, "structure": {"origin_choice": 2, "cell": {"a": 4.094, "b": 4.217, "c": 8.407}, "sites": [["Cs", "2a", 0.25, 0.25, 0.1764], ["H", "4f", 0.659, 0.25, 0.5273], ["F", "2a", 0.25, 0.25, 0.8306]], "relaxed_in": "r²SCAN+rVV10", "starting_structure": "a calculated one from the Open Quantum Materials Database"}, "ground_state": {"method": "r²SCAN+rVV10", "program": "dft", "energy_above_hull_meV_per_atom": 35, "magnetic_order": "none"}, "notes_on_the_results": {"notes": ["Two bands meet at the conduction bottom, to within 5 meV.", "Holes, whose edge lies at the zone-boundary point k = (0.5, 0.5, 0): 1.24 mₑ along b, 1.39 along a and over 940 along c, with a harmonic mean of 1.96. Within the layers the mass runs from 1.24 mₑ along b to 1.39 along a, with a harmonic mean of 1.31. Their density-of-states mass, with all bands and valleys, is 8.06 mₑ. Two bands meet at the edge, to within 5 meV."]}, "run_times": {"this_property": ["r²SCAN+rVV10 single point with band energies, 2 runs (8 atoms, 64 k-points): 8 s (bands at 1 k-point) and 16 s (bands at 80 k-points) on 4 vCPUs (Intel Xeon).", "r²SCAN+rVV10 single point with band energies, 5 runs (8 atoms, 64 k-points): from 6 s (bands at 187 k-points) to 10 s (bands at 320 k-points) on 16 vCPUs (Intel Xeon), summing to 42 s.", "BoltzTraP2, band interpolation and Boltzmann transport (8 atoms, 7 bands, 765 irreducible k-points): 34 s on 4 vCPUs (AMD EPYC).", "Together these used 15 vCPU-minutes."]}}